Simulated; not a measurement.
{"formula": "LaY2Pd2", "space_group": "P4/mbm", "property": "optical response and colour of a metal", "method": {"name": "r²SCAN", "program": "dft", "known_error": "In our tests on 21 metals, its reflectance near 633 nm missed the measured one by 4 percentage points in the median, but by 19 to 28 in copper, TiN and AuAl₂, and in an earlier test by 38 in VN."}, "notes": ["The spectrum is that of independent particles, without local fields or spin–orbit coupling. The free electrons' damping isn't calculated, but taken as 0.1 eV. The transitions between bands are smeared by 0.1 eV, and their lifetimes, which would smooth peaks and dips, are left out.", "A reflectance is a flat surface's at normal incidence, and the colour is that of its mirror reflection in daylight. They and ε are means over polarisations. The film is free-standing and has that mean ε, and the sunlight is AM1.5G. The sphere is far smaller than the wavelength, and a value for a range is a mean over photon energy.", "r²SCAN misplaces the f levels of La, so the transitions from or to them are unreliable.", "The lowest plasmon is taken as the first energy at which ε₁ rises through zero with an ε₂ under 2, or under 5 if that zero is sharp. The strongest peak of energy loss can lie far higher. Over 8 eV ε₁ often grazes zero, so the plasmon can be many eV wide, and another zero could have counted. Its energy hasn't been tested against measurement."], "values": {"unscreened_plasma_energy_of_free_electrons_eV": 2.86, "least_unscreened_plasma_energy_over_polarisations_eV": 2.66, "polarisation_of_plasmon_and_onset": "along c", "lowest_plasmon_eV": 10.6, "interband_onset_eV": null, "reflectance_percent": {"450 nm": 50, "550 nm": 58, "633 nm": 61, "650 nm": 61}, "permittivity_at_633_nm": {"ε1": -6.1, "ε2": 19}, "interband_ε2": {"0.5 eV": 87, "0.75 eV": 45, "1 eV": 33, "1.25 eV": 26, "1.5 eV": 23, "2 eV": 18, "3 eV": 8.7, "5 eV": 7.3}, "plasmonic_quality_−ε1/ε2_at_633_nm": 0.32, "colour_CIELAB": {"L*": 81, "a*": 0, "b*": 8, "C*": 8}, "sunlight_absorbed_by_an_opaque_piece_percent": 40, "daylight_through_a_10_nm_film_percent": 29, "width_of_hyperbolic_range_eV": 0.0, "absorption_of_a_small_sphere_in_water_um2_per_um3": {"400 to 700 nm": 22, "700 to 1350 nm": 5.4}, "mean_interband_ε2_from_800_to_2500_nm": 38}, "structure": {"cell": {"a": 7.884, "c": 4.02}, "sites": [["La", "2a", 0, 0, 0], ["Y", "4h", 0.1598, 0.6598, 0.5], ["Pd", "4g", 0.3703, 0.8703, 0]], "relaxed_in": "r²SCAN", "starting_structure": "a calculated one from the Alexandria database"}, "ground_state": {"method": "r²SCAN", "program": "dft", "energy_above_hull_meV_per_atom": 82, "magnetic_order": "none"}, "notes_on_the_results": {"notes": ["The free electrons' plasma energy is 2.86 eV (2.7 across c and 3.2 along c). The plasmon is given for light polarised along c, where the crystal conducts best. That polarisation's ε₁ first rises through zero at 3.49 eV, but with an ε₂ of 6.7 that is too damped to count as a plasmon. The lowest zero that is sharp, or has little loss, is the plasmon at 10.60 eV.", "Up to 8 eV, the mean ε₂ of the transitions between bands has a local peak of 10 at 3.9 eV. For light polarised along c, the ε₂ of the transitions between bands is already over 1 at 0.3 eV, the lowest energy that is looked at, so no onset is given. A clear window, in which it stays under 1 just above the plasmon, is looked for only where the plasmon lies under 5 eV.", "At 633 nm, depending on the polarisation, it reflects 59% across c and 64% along c, a contrast of 5 points.", "The absorption of a small sphere of it in water has no strong, clear peak between 0.5 and 5 eV, but rises to 73 μm² per μm³ by 5 eV. The sphere's plasmon needs ε₁ near −3.5 and a small ε₂.", "From 1.40 eV to 1.72 eV, ε₁ is negative for one polarisation and positive for another, and that is the widest of several such stretches. But to count as hyperbolic it has to be larger in size than ε₂ in both, and no such range is 0.05 eV wide. Within that stretch it comes nearest at 1.60 eV, where ε is 1.7 + 23i across c and −14 + 20i along c."]}, "run_times": {"this_property": ["r²SCAN single point with independent-particle optics (10 atoms, 224 k-points, 112-point k-mesh for the optics, 206 bands, k·p interpolation between the k-points): 1.8 min on 4 vCPUs (AMD EPYC)."]}}